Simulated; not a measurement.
{"material": "Pmc2₁ ScAlN₂(010) on Im-3m Ta(100)", "what": "A dielectric film's permittivity, and the inverse capacitance of its ideal interface, calculated in r²SCAN+rVV10", "check_against_measurements": "The interface capacitance from this method failed its check against measurements, so it is only an ideal, abrupt interface's and shouldn't be taken for a real device's. On six measured capacitors it did worse than guessing, being about 60 m²/F too low for two of amorphous Al₂O₃, for which sapphire stood in, and from 7 too low to 9 too high for the others. The permittivities were far better than guessing, but also missed the bars that were set beforehand: the static one through a few crystals with soft modes, and the electronic one narrowly.", "cell": {"method": "Both lattices are from r²SCAN+rVV10 in VASP, and the electrode is strained to fit the film. This is the pair's smallest fit, whose faces needn't be those that would grow. The learned potential PET-MAD, with D3's dispersion, relaxed 32 placings and chose the endings and how the two lie. r²SCAN+rVV10 in our DFT code then relaxed the stack to 0.01 eV/Å, within any symmetry that it nearly had, and with the electrode's last 3 Å held where that potential left it. The DFT runs have no spin. It wasn't searched for unstable modes, and nothing tests whether the two would react.", "film": {"bulk_lattice_lengths_A": [3.322, 5.916, 4.934], "atoms": 64, "thickness_between_outer_atoms_A": 21.5, "plane_at_the_interface_before_relaxing": "2 N and 2 Sc"}, "electrode": {"bulk_lattice_lengths_A": [3.294, 3.294, 3.294], "atoms": 18, "thickness_between_outer_atoms_A": 8.2, "plane_at_the_interface_before_relaxing": "3 Ta", "strain_in_the_plane": "+0.8% and −0.1%"}, "shortest_distance_across": "2.06 Å, from the electrode's Ta to the film's N"}, "warnings": ["The film is one ordered cell that stands in for an alloy, and its face is named on that cell's axes."], "with_frozen_ions": {"method": "r²SCAN+rVV10, with electrons and then holes drawn in by a charged sheet over the film. The ions are frozen.", "program": "our DFT code", "no_value": "The gate changed the filling of the film's own levels by more than our limit, which is 2% of the added carriers, with both electrons and holes. That says nothing of a real stack's leakage, since this functional's gaps are too narrow and the levels may belong to the film's cut faces."}, "bulk_crystal": {"method": "The dielectric response of the film's bulk crystal in r²SCAN+rVV10, along the film's normal, at 0 K and in a fixed cell", "program": "our DFT code", "known_error": "Against measurements, the electronic value was 5% too high on average (41 crystals). The static one was a median of 5% off (43), but up to 60% too high where a mode is soft, and over three times too high in rutile.", "pressure_at_this_lattice_GPa": -0.7, "static_permittivity": 9.84, "electronic_permittivity": 5.24}, "structure": {"about": "As relaxed above. The first 64 atoms are the film's.", "cell_in_the_plane_A": [[3.322, 0.0], [0.0, 9.868]], "symbols": "Sc N Al N N Al N Sc Sc N Al N N Al N Sc Sc N Al N N Al N Sc Sc N Al N N Al N Sc Sc N Al N N Al N Sc Sc N Al N N Al N Sc Sc N Al N N Al N Sc Sc N Al N N Al N Sc Ta Ta Ta Ta Ta Ta Ta Ta Ta Ta Ta Ta Ta Ta Ta Ta Ta Ta", "positions_A": "4.30 9.89 37.72; 4.30 2.92 37.68; 2.64 2.48 36.84; 2.64 0.55 36.70; 2.64 3.02 35.03; 2.64 4.89 34.91; 4.30 0.37 34.00; 4.30 2.53 33.96; 0.98 0.06 31.88; 0.98 2.84 31.84; 2.64 2.43 30.91; 2.64 0.55 30.80; 2.64 3.02 29.14; 2.64 4.90 29.02; 0.98 0.37 28.10; 0.98 2.52 28.05; 0.98 0.06 25.98; 0.98 2.83 25.94; 2.64 2.43 25.01; 2.64 0.55 24.90; 2.64 3.02 23.24; 2.64 4.90 23.12; 0.98 0.36 22.19; 0.98 2.52 22.17; 0.98 9.92 20.08; 4.30 2.82 20.06; 2.64 2.41 19.14; 2.64 0.53 18.98; 2.64 3.01 17.40; 2.64 4.87 17.23; 0.98 0.45 16.26; 4.30 2.66 16.27; 4.30 4.96 37.72; 4.30 7.85 37.68; 2.64 7.41 36.84; 2.64 5.49 36.70; 2.64 7.95 35.03; 2.64 9.83 34.91; 4.30 5.30 34.00; 4.30 7.46 33.96; 0.98 4.99 31.88; 0.98 7.77 31.84; 2.64 7.37 30.91; 2.64 5.48 30.80; 2.64 7.95 29.14; 2.64 9.83 29.03; 0.98 5.30 28.10; 0.98 7.46 28.05; 0.98 4.99 25.98; 0.98 7.77 25.94; 2.64 7.36 25.01; 2.64 5.48 24.89; 2.64 7.95 23.24; 2.64 9.83 23.12; 0.98 5.30 22.19; 0.98 7.46 22.15; 0.98 4.99 20.08; 4.30 7.77 20.03; 2.64 7.39 19.10; 2.64 5.51 18.98; 2.64 7.96 17.32; 2.64 9.86 17.18; 0.98 5.19 16.26; 4.30 7.41 16.25; 2.64 5.98 6.00; 0.98 7.63 7.43; 2.64 5.93 9.04; 0.98 7.62 10.62; 2.64 5.92 12.27; 0.98 7.67 13.45; 2.64 2.69 6.00; 0.98 4.34 7.43; 2.64 2.70 9.12; 0.98 4.23 10.89; 2.64 2.69 12.89; 0.98 4.76 14.18; 2.64 9.27 6.00; 0.98 1.05 7.43; 2.64 9.31 9.03; 0.98 1.16 10.86; 2.64 9.35 12.22; 0.98 0.62 14.20"}, "run_times": ["structure search with the learned potential PET-MAD and D3 (82 atoms): 103 s on 16 vCPUs (AMD EPYC).", "r²SCAN+rVV10 relaxation of the stack in our DFT code (82 atoms): 410 s on 16 vCPUs (AMD EPYC).", "r²SCAN+rVV10 gating of the stack in our DFT code, with no result: 423 s on 16 vCPUs (AMD EPYC).", "r²SCAN+rVV10 gating of the stack with frozen ions in our DFT code (82 atoms): 485 s on 16 vCPUs (AMD EPYC).", "r²SCAN+rVV10 dielectric response of the bulk crystal in our DFT code (8 atoms): 21 s on 16 vCPUs (AMD EPYC)."]}